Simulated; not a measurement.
{"formula": "Ba2MgNiIn6", "space_group": "R-3m", "property": "electric field gradients and quadrupole couplings", "method": {"name": "r²SCAN", "program": "our DFT code", "known_error": "In our tests on 74 crystals, 83 quadrupole couplings of various elements lay typically 10% from the measured ones, and within 25% four times in five, though small ones can be far off."}, "notes": ["The gradients are for atoms at rest. Vzz is the tensor's principal value of largest size. A coupling is the size of eQVzz/h, for the isotope's tabulated quadrupole moment Q (Stone, IAEA, INDC(NDS)-0833, 2021).", "Spin–orbit coupling is left out, which can move the gradients at and beside In. In our tests it moved some heavy elements' by next to nothing, and Bi's in Bi₂Se₃ by over half.", "The gradient at Ni is less sure than the known error says. In our repeats of gradients over 0.3 × 10²¹ V/m² that passed our other checks, our DFT code's and VASP's sizes differed by over a quarter at 17 of 48 sites of Ni and 12 of 44 of Ir, against 4% of all others."], "caution": "Some of these results are doubtful; see the notes after them.", "values": {"sites": {"Ba": {"Vzz_1e21_V_per_m2": -1.95, "asymmetry": 0.0, "isotope": "137Ba", "quadrupole_coupling_size_MHz": 11.1, "highest_NQR_line_MHz": 5.57}, "Mg": {"Vzz_1e21_V_per_m2": -0.04}, "Ni": {"Vzz_1e21_V_per_m2": -1.11, "asymmetry": 0.0, "isotope": "61Ni", "quadrupole_coupling_size_MHz": 4.35, "highest_NQR_line_MHz": 2.18}, "In": {"Vzz_1e21_V_per_m2": -11.0, "asymmetry": 0.35, "Vzz_axis": "towards a neighbouring Ni", "isotope": "115In", "quadrupole_coupling_size_MHz": 205, "highest_NQR_line_MHz": 33.8}}}, "structure": {"cell": {"a": 7.021, "c": 20.315}, "sites": [["Ba", "6c", 0, 0, 0.2913], ["Mg", "3a", 0, 0, 0], ["Ni", "3b", 0, 0, 0.5], ["In", "18h", 0.1455, 0.8545, 0.1139]], "relaxed_in": "r²SCAN", "starting_structure": "a calculated one from the Alexandria database"}, "ground_state": {"method": "r²SCAN", "program": "our DFT code", "energy_above_hull_meV_per_atom": 112, "magnetic_order": "none"}, "notes_on_the_results": {"notes": ["By Löwdin's projections, In's p orbital along the axis of Vzz holds 0.80 electrons, and the two across it 0.70 each on average. These counts move charge from anions to cations, so they compare only between sites with like neighbours, and to about 0.03 electron. In our tests an imbalance of under 0.2 electron followed the gradient poorly.", "At Ba, Mg and Ni, a coarser mesh of k-points may change the gradient by up to a quarter, or by 0.04 × 10²¹ V/m² where it is small.", "At Mg the asymmetry comes out as 0.00, and 25Mg's coupling and highest NQR line as 0.174 and 0.052 MHz. Only Vzz is given as a value, and it shows only that the gradient is near zero, since in a metal so small a one may be mostly the k-mesh's noise."]}, "run_times": {"this_property": ["Our DFT code, r²SCAN single point with electric field gradients, 2 runs (10 atoms): 9 s (9×9×9 k-mesh) and 33 s (1,600 k-points) on 16 vCPUs.", "Our DFT code, r²SCAN single point (10 atoms, 7×7×7 k-mesh): 55 s on 4 vCPUs (Intel Xeon).", "Together these used 15 vCPU-minutes."]}}